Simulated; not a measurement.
{"step": "Si2H6* → SiH3SiH2* + H*", "face": "PtSi(011)", "about": "Part of a network of reactions for the thermal atomic layer deposition of PtSi on itself. The slab was cut from the crystal at rev-vdW-DF2's lattice (a = 5.657, b = 3.626, c = 5.967 Å), and is 8.2 Å thick, with its lowest 50% of atoms held and Si outermost. In rev-vdW-DF2 it had the lowest surface energy of 37 endings of 9 low-index faces that aren't polar, each in its smallest cell, at chemical potentials midway between those of the film's equilibria with its two neighbouring solids. In rev-vdW-DF2's tests of this slab with Cl, CO and an adatom, a finer k-mesh than the energies' moved an energy of adsorption by up to 0.02 eV (1.4%), and more held layers by 0.11 eV (9.7%), where the percentages are of those energies' mean size.", "method": "Plane-wave PAW DFT in our DFT code. rev-vdW-DF2 made the structures and vibrations, from starts that learned potentials proposed, and r²SCAN+rVV10, optB88-vdW and RPBE are single points on those structures. optB88-vdW is close kin to rev-vdW-DF2, so their agreement shows little, and RPBE has no dispersion, so it binds large fragments too weakly. A star marks what is adsorbed. Each fragment is alone in its cell on a clean face, where a film that grows is crowded and rough. Energies are electronic, with no zero-point energy unless they say so. The slab is Pt48Si48, with its lowest 48 atoms held, in a cell of 1.58 nm² by 27.5 Å, with a dipole correction. Its k-mesh is 2×2 shifted for structures and 2×2 shifted for energies, which are extrapolated from a Gaussian smearing of 0.2 eV. Each energy had a search for lower electronic states. rev-vdW-DF2's also tested for a magnet, and the other methods have spin only where it found one. Wavenumbers are with the slab held still, so by the reduced mass the stretch of a bond to one of its atoms is too low, by up to about half where that atom is much the lighter. Reactants and products are each at their lowest found, and apart, from runs that aren't among those timed here. For a metal complex that any cycle doses, a whole silane, H2, O2, O3 and N2O, that is only among the forms in which it lands from the gas. Free molecules and solids were relaxed in rev-vdW-DF2 too, in cells and meshes of their own, and each method has one cutoff for them and the slab. Atoms count as bonded within 1.22 times the sum of their covalent radii plus 0.1 Å, and hollows of different stacking aren't told apart.", "search": "The learned potential PET-MAD began 18 scans and 40 guesses with the bonds half made, and refined the lowest, which it also tried at 24 other places. Another learned potential climbed from 32 copies of the lowest tops. DFT tried 4 of the lowest paths, and a lower one may exist. Moves between sites and conformers are taken to be faster than the step. One calculator jumped between all these structures, which is the likely cause of any warning on its trajectory's energy.", "known_errors": ["Against 15 barriers of small molecules on Ru, Rh, Ir and NiAl, derived from measurements (three are those of functionals that match molecular beams, one of them RPBE), the mean absolute error was 0.41 eV (46% of the mean size) in rev-vdW-DF2, 0.50 (55%) in r²SCAN+rVV10, 0.35 (39%) in optB88-vdW and 0.16 (18%) in RPBE. On average rev-vdW-DF2 put the 7 from the gas 0.56 eV (77%) too low, the 5 splittings on the surface 0.29 eV (31%) too low and the 3 recombinations 0.28 eV (22%) too high. In rev-vdW-DF2, 29 differences between them of over 0.2 eV (0.87 on average) were 58% off, and 86% had the right sign. So rev-vdW-DF2 missed our pass mark (0.2 eV and 25%, with differences under 50% off and 85% right in sign). RPBE met it. Trends between faces are barely tested. No measured case had a halogen, a precursor or a large ligand, or was on Mo or a silicide.", "A random 162 steps were searched again on PET-MAD alone, about three times as hard and from another seed. In rev-vdW-DF2 its top was over 0.1 eV lower (about 14% of a typical barrier) in 24, and that much higher in 11. Only 10 of the lower ones were converged saddles that lead to the products, and those were at most 0.5 eV lower.", "As a test of the program alone, VASP made r²SCAN+rVV10 single points on the same structures for 1099 steps of smaller fragments without spin. Its barriers differed from our DFT code's by a mean 0.004 eV (0.6% of their mean size), and by at most 0.03."], "outcome": "The top is a saddle that was converged on DFT's forces, with a negative curvature along its mode. DFT relaxations from its two sides gave the structures before and after it. Those could stop at 0.05 eV/Å, so either may be a shelf and no true minimum.", "top_above_the_reactants_eV": {"rev-vdW-DF2": 0.25, "r²SCAN+rVV10": 0.18, "optB88-vdW": 0.33, "RPBE": 0.28, "range": "0.15 eV, 58% of their mean size (0.15 eV without RPBE)"}, "top_above_the_free_molecule_eV": {"rev-vdW-DF2": -0.1, "r²SCAN+rVV10": -0.19, "optB88-vdW": -0.11, "RPBE": 0.49, "range": "0.68 eV, 306% of their mean size (0.09 eV without RPBE)", "signs": "differ, but only by RPBE's"}, "reaction_energy_eV": {"rev-vdW-DF2": -1.4, "r²SCAN+rVV10": -1.71, "optB88-vdW": -1.34, "RPBE": -1.36, "range": "0.37 eV, 25% of their mean size (0.37 eV without RPBE)", "signs": "agree"}, "rates": {"about": "By transition-state theory, at kT/h over the highest in free energy of the top and the two sides, with no tunnelling, diffusion or count of equivalent paths. Where two fragments meet, a constant is per site, and is to be multiplied by both coverages. The adsorbate's atoms vibrate harmonically on a rigid slab, with imaginary modes and those under 50 cm⁻¹ raised to that, which understates the entropy of what is loosely bound.", "°C": [200, 300, 400], "forward": {"rev-vdW-DF2_zero_point_change_to_the_top_eV": -0.08, "rev-vdW-DF2_prefactor_over_the_top_at_300_°C_per_s": "4.3e+11", "log10_rate_constant_per_s": {"rev-vdW-DF2": [9.8, 10.1, 10.4], "r²SCAN+rVV10": [10.5, 10.7, 10.9], "optB88-vdW": [9.0, 9.5, 9.8], "RPBE": [9.5, 9.9, 10.2], "range": [1.5, 1.2, 1.1], "range_without_RPBE": [1.5, 1.2, 1.1]}}, "backward": {"rev-vdW-DF2_zero_point_change_to_the_top_eV": -0.09, "rev-vdW-DF2_prefactor_over_the_top_at_300_°C_per_s": "8.5e+12", "log10_rate_constant_per_s": {"rev-vdW-DF2": [-3.8, -0.9, 1.2], "r²SCAN+rVV10": [-6.4, -3.0, -0.6], "optB88-vdW": [-4.0, -1.0, 1.1], "RPBE": [-3.7, -0.7, 1.3], "range": [2.7, 2.3, 1.9], "range_without_RPBE": [2.6, 2.1, 1.8]}}, "from_the_gas": {"about": "Of an ideal gas that is trapped at every collision, and then either leaves or takes this step, on 15 sites a nm².", "collisions_per_site_and_s_at_10_Pa": [10000.0, 9300.0, 8600.0], "log10_chance_per_collision": {"rev-vdW-DF2": [-1.8, -2.0, -2.0], "r²SCAN+rVV10": [-0.9, -1.2, -1.4], "optB88-vdW": [-1.7, -1.8, -1.9], "RPBE": [-8.1, -7.2, -6.4], "range": [7.2, 6.0, 5.0], "range_without_RPBE": [0.9, 0.8, 0.6]}}}, "in_rev-vdW-DF2": {"apart": {"Si2H6*": "no bond to the slab", "H*": "H to 1 Si", "SiH3SiH2*": "Si to 1 Si"}, "along_the_path": {"before": {"eV_against_the_top_on_the_structures_mesh": -0.24, "parting_Si1–H2_Å": 1.5, "bonded": "no bond to the slab"}, "top": {"eV_against_the_top_on_the_structures_mesh": 0.0, "parting_Si1–H2_Å": 1.71, "bonded": "Si to 1 Si; H to 1 Si"}, "after": {"eV_against_the_top_on_the_structures_mesh": -1.65, "parting_Si1–H2_Å": 3.96, "bonded": "Si to 1 Si; H to 1 Si"}}, "at_the_top": {"bonds_to_the_slab_Å": {"Si1–Si(s)": [2.83], "H2–Si(s)": [1.78]}, "own_bonds_Å": {"Si1–H2": 1.71, "Si1–H3": 1.51, "Si1–H4": 1.5, "Si1–Si5": 2.34, "Si5–H6": 1.5, "Si5–H7": 1.5, "Si5–H8": 1.5}, "bader_charge_e": -0.17, "bader_charges_e": {"Si1": 1.54, "H2": -0.51, "H3": -0.62, "H4": -0.63, "Si5": 1.99, "H6": -0.65, "H7": -0.64, "H8": -0.65}, "work_function_eV": {"clean": 5.07, "with_it": 5.01}, "largest_move_of_a_slab_atom_Å": 0.16, "wavenumbers_cm-1": "352i 40 50 83 104 158 277 329 408 434 531 591 622 741 839 899 908 920 1205 2055 2106 2126 2140 2148", "structure_Å": "Si1 0.00 0.00 2.63; H2 -0.16 -1.27 1.49; H3 -0.12 -1.08 3.68; H4 1.31 0.66 2.94; Si5 -1.85 1.42 2.88; H6 -1.58 2.73 2.22; H7 -2.17 1.64 4.33; H8 -3.03 0.78 2.22; Si(s) 0.46 1.03 0.03; Si(s) -0.64 -2.09 -0.02"}}, "notes": ["Si2H6* is taken as it lands from the gas, with no full bond from its Si to the slab. A form with one may be much lower, and may be the one in which it lands on another face.", "In RPBE the reactant lies above the free molecule at this structure, so that method's rates here mean little."], "run_times": ["a search for a fragment's poses with the learned potential PET-MAD (104 atoms): 205 s on 16 vCPUs (AMD EPYC).", "a search for a step's saddles with the learned potential PET-MAD (104 atoms): 1,267 s on 16 vCPUs (Intel Xeon).", "rev-vdW-DF2 search for a saddle and its ends in our DFT code, with the learned potential PET-MAD choosing the steps, 2 runs (104 atoms): 2,329 to 5,889 s each on 16 vCPUs (Intel Xeon).", "rev-vdW-DF2 relaxation of a slab in our DFT code (96 atoms): 43 s on 16 vCPUs (AMD EPYC).", "rev-vdW-DF2 single point on a slab in our DFT code, with a search for lower electronic states, 3 runs (96 to 104 atoms): 36 to 480 s each on 16 vCPUs (AMD EPYC, Intel Xeon).", "r²SCAN+rVV10 single point on a slab in our DFT code, with a search for lower electronic states, 2 runs (96 to 104 atoms): 139 to 264 s each on 16 vCPUs (AMD EPYC, Intel Xeon).", "optB88-vdW single point on a slab in our DFT code, with a search for lower electronic states, 2 runs (96 to 104 atoms): 39 to 113 s each on 16 vCPUs (AMD EPYC).", "RPBE single point on a slab in our DFT code, with a search for lower electronic states, 2 runs (96 to 104 atoms): 25 to 45 s each on 16 vCPUs (AMD EPYC, Intel Xeon).", "searches for saddles and their ends with a learned potential, and not DFT (104 atoms): 6 s on one shared H100.", "rev-vdW-DF2 force constants of an adsorbate by finite differences in our DFT code, 2 runs (104 atoms): 444 to 662 s each on 16 vCPUs (AMD EPYC, Intel Xeon)."]}